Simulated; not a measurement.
{"formula": "KMnSbI6", "space_group": "P312", "property": "magnetic ordering temperature, exchange couplings and magnons", "method": {"name": "r²SCAN+U+rVV10 (U = 1.7 eV on Mn) fit to collinear orders' energies, with a classical Monte Carlo", "program": "The DFT code and UppASD 6.0.2", "known_error": "On oxides and fluorides with a U it was mostly too low, and came within a quarter of the measured ordering temperature for 7 of 9 in our first test but only 1 of 11 in a second, where it gave 0.1 to 2 times the measured one, and it was far too high for a ferromagnetic iodide."}, "notes": ["These values belong to the calculated collinear order, which may well not be the real one, and another order would have others.", "The couplings are from the energies of collinear orders, with the relaxed crystal held. 10 runs were made, in cells of up to 36 atoms. The k-meshes have 9 to 18 points.", "The Curie–Weiss temperature is much rougher than an ordering temperature, and can have the wrong sign where couplings compete.", "With the same couplings, quantum spins S would have mean-field and Curie–Weiss temperatures (S + 1)/S times as large as these classical ones.", "With a U the couplings and magnons may still be too strong. Classical spins order too low, which can hide that in the temperature.", "The values leave out spin–orbit coupling.", "The remaining notes are on the crystal's structure and ground state.", "In our tests on five chlorides and bromides, the gap in r²SCAN with a U was up to 1.5 eV too narrow.", "With spin–orbit coupling a gap in r²SCAN+U+rVV10 is usually too narrow, so it needn't be nearer the real one than the gap without.", "r²SCAN+U+rVV10 can choose the wrong magnetic order, or give one to a crystal that really has none."], "caution": "Some of these results are doubtful; see the notes after them.", "values": {"neel_temperature_K": null}, "structure": {"cell": {"a": 7.625, "c": 7.42}, "sites": [["K", "1a", 0, 0, 0], ["Mn", "1d", "1/3", "2/3", 0.5], ["Sb", "1f", "2/3", "1/3", 0.5], ["I", "6l", 0.0114, 0.3729, 0.7316]], "relaxed_in": "r²SCAN+U+rVV10 (U = 1.7 eV on Mn)", "starting_structure": "a calculated one from the Alexandria database"}, "ground_state": {"method": "r²SCAN+U+rVV10", "program": "dft", "energy_above_hull_meV_per_atom": 37, "magnetic_order": "antiferromagnetic"}, "notes_on_the_results": {"notes": ["The fit is too poor for any of the figures below to be given as a value. Such a misfit comes from couplings of more than two spins, from orbitals that are filled differently in different orders, or from longer couplings than could be fitted.", "They are fitted to E = −Σ J e·e over pairs of unit vectors, so a positive J favours parallel spins. There are 2 couplings, out to 7.6 Å, which take in those of longer bonds. The fit misses the energies by 0.06 meV per spin, where those energies span 0.72 meV per spin. The spins are Mn 5.0 μB, by the orders' net moments.", "The chief couplings in meV, each with the first atom's number of such neighbours and how their spins lie: Mn–Mn −0.11 (2 at 7.42 Å, opposed), −0.12 (6 at 7.63 Å, 67% opposed).", "All of one atom's couplings add up to: Mn +0.46 meV. In such a sum each counts as positive where it favours this order. In the model, parallel spins lie 0.70 meV per spin above this order, with the structure held.", "Cooled in UppASD, the model ends in a spiral or canted state, 0.06 meV per spin below this order. That gain is 21.2% of the cooled state's energy. In that state the Mn–Mn pairs at 7.63 Å that are parallel in this order have a mean cosine of −0.50, and the Mn–Mn pairs at 7.63 Å that are opposed in this order have a mean cosine of −0.50. The gain is under twice what the fit misses its own energies by, so it doesn't show which state is really lower.", "In a classical Monte Carlo (UppASD) the cooled state orders at 1.3 K, against 2.2 K in mean field. That state isn't the collinear order that was calculated. The Curie–Weiss temperature is −3.7 K for these classical spins.", "The remaining notes are on the crystal's structure and ground state.", "The spins lie 7.4 Å or more apart and hardly couple, so they would be paramagnetic at all but the lowest temperatures.", "The ground state's band edges weren't searched for again with spin–orbit coupling, so its gap with that may be too wide."]}, "run_times": {"this_property": ["r²SCAN+U+rVV10 single point, 8 runs (spin-polarised): from 23 s (18 atoms, 18 k-points) to 92 s (36 atoms, 9 k-points) on 16 vCPUs (Intel Xeon), summing to 5.5 min.", "r²SCAN+U+rVV10 single point, 2 runs (18 atoms, 18 k-points, spin-polarised): 43 to 51 s each on 4 vCPUs (Intel Xeon).", "UppASD, classical Heisenberg Monte Carlo temperature scan with the model's ground state (2 spins and 8 couplings per cell, supercells of some thousands of spins): 28 s on 16 vCPUs (AMD EPYC).", "Together these used 1.7 vCPU-hours."]}}